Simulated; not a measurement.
{"formula": "La2PdSn8", "space_group": "P4/mmm", "property": "orbital make-up of the electronic states", "method": {"name": "r²SCAN, with Löwdin's projections of the states", "program": "our DFT code", "known_error": "In our tests on 61 crystals, our DFT code and VASP agreed within 0.05 eV on a centre and 1 point on a share nine times in ten, but another choice of orbitals often changes a share by 10 to 60% of itself, and typically moves a centre by 0.1 eV, or by 0.3 for an early metal's d and 0.7 for a metal's p."}, "notes": ["Our DFT code projects the states on free atoms' orbitals, made orthogonal by Löwdin's method, and our own script averages over energy, so counts and shares are approximate.", "A shell's centre is the mean energy of the middle 80% of its filled states, over all its element's atoms, and its marks are the means around their 10% and 90% points. Its count includes its share of the bonds, so a formally empty shell has one too.", "Energies are from the Fermi level, and states are counted down to −12 eV, or −17 for La 5d, Sn 5s and Sn 5p. A shell may have gaps between its marks, so its centre is a mean and needn't be a level. Weight in a distant band can pull a mark far out, and the centre too.", "Densities of states are of both spins, and are converged to about 5%, except beside narrow peaks and in dips. Those at the Fermi level are averaged over about 0.1 eV, so beside a steep edge they take in its tail.", "The rest of the states lies in shells that aren't named, such as most elements' outer s, or in no orbital, as between the atoms. Most metals' empty p shells aren't projected on, so their neighbours' counts and shares take in part of that weight.", "The d shell of La is wide enough to take in part of the neighbours' states, so its weight in the filled states and at the Fermi level can be too high.", "The f shell of La is empty in the free atom, so its count is mixed in from other states, and its weight in the filled states and at the Fermi level depends much on the projection.", "These states are calculated without spin–orbit coupling, which would split Sn 5p.", "The remaining notes are on the crystal's structure and ground state.", "r²SCAN puts grey tin, the reference for Sn, about 0.1 eV per atom too far below white tin, the metal (against the real difference in Mehl et al., arXiv:2010.07168). So a metal's formation energy can be about 0.1 eV too high for each Sn atom, as our fit to measured intermetallics also finds, with a wide scatter. That changes its energy above the hull only where elemental Sn is a competing phase."], "values": {"filled_shells": {"La 5d": {"electrons_per_atom": 2.3, "centre_eV": -3.12, "lower_mark_eV": -7.7, "upper_mark_eV": -0.7}, "La 4f": {"electrons_per_atom": 0.2, "centre_eV": -1.29, "lower_mark_eV": -4.4, "upper_mark_eV": -0.1}, "Pd 4d": {"electrons_per_atom": 9.3, "centre_eV": -3.91, "lower_mark_eV": -5.3, "upper_mark_eV": -2.4}, "Sn 5s": {"electrons_per_atom": 1.5, "centre_eV": -7.2, "lower_mark_eV": -9.7, "upper_mark_eV": -2.3}, "Sn 5p": {"electrons_per_atom": 2.4, "centre_eV": -3.09, "lower_mark_eV": -7.5, "upper_mark_eV": -0.8}}, "states_at_the_fermi_level_per_eV_per_atom": 0.57, "mean_states_per_eV_per_atom_in_ranges_from_the_fermi_level": {"−1.5 to 0 eV": 0.45, "−0.3 to 0 eV": 0.43, "0 to 0.3 eV": 0.65, "0 to 1.5 eV": 0.62}, "shares_at_the_fermi_level_percent": {"Sn 5p": 55, "La 5d": 15, "Sn 5s": 14, "La 4f": 7, "Pd 4d": 5, "the rest": 4}, "states_at_the_fermi_level_per_eV_per_atom_of_its_element": {"La 5d": 0.47, "La 4f": 0.22, "Pd 4d": 0.32, "Sn 5s": 0.11, "Sn 5p": 0.43}}, "structure": {"cell": {"a": 4.804, "c": 12.599}, "sites": [["La", "2g", 0, 0, 0.3144], ["Pd", "1a", 0, 0, 0], ["Sn", "2e", 0, 0.5, 0.5], ["Sn", "2h", 0.5, 0.5, 0.306], ["Sn", "4i", 0, 0.5, 0.1215]], "relaxed_in": "r²SCAN", "starting_structure": "a calculated one from the Alexandria database"}, "ground_state": {"method": "r²SCAN", "program": "our DFT code", "energy_above_hull_meV_per_atom": 98, "magnetic_order": "none"}, "notes_on_the_results": {"notes": ["Within 1.5 eV of the Fermi level the density of states, per eV and atom and averaged over about 0.1 eV, is highest (0.85) at the upper end of that range. Within 1.5 eV of the Fermi level it is lowest (0.31) at −0.40 eV."]}, "run_times": {"this_property": ["Our DFT code, r²SCAN single point with density of states (11 atoms, 192 k-points, 1,176-point k-mesh for the density of states): 27 s on 16 vCPUs (AMD EPYC)."]}}